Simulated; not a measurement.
{"formula": "Ba2MgSn3", "space_group": "Cm", "property": "Bader charges", "method": {"name": "r²SCAN, with Bader's analysis of the density", "program": "our DFT code", "known_error": "In our tests on over 100 crystals, our DFT code's and VASP's mean charges of an element differed by 0.01 e in the median, and by about 0.3 e at most, in perchlorates, where our DFT code's match a calculation with all the electrons."}, "notes": ["Sites are numbered by element in the order of the structure's list, and are given only where an element's atoms differ by 0.05 e or more.", "A Bader charge is not an oxidation state: in a salt it's usually smaller, and in an alloy it also counts how the atoms share the space.", "Our own script averages the atoms' charges, and gives any maximum of the density on a bond between two like atoms of a non-metal or metalloid to those atoms.", "Electrons between the atoms, as in an electride, count as an atom's unless the density has a maximum there.", "The values leave out spin–orbit coupling."], "caution": "The crystal's structure or ground state is in some doubt; see the notes after the results.", "structure": {"cell": {"a": 13.345, "b": 4.881, "c": 8.41, "beta": 129.14}, "sites": [["Ba", "2a", 0, 0, 0], ["Ba", "2a", 0.4908, 0, 0.476], ["Mg", "2a", 0.2321, 0, 0.898], ["Sn", "2a", 0.2184, 0, 0.5497], ["Sn", "2a", 0.727, 0, 0.0526], ["Sn", "2a", 0.7979, 0, 0.4586]], "relaxed_in": "r²SCAN", "starting_structure": "a calculated one from the Alexandria database"}, "values": {"mean_charges_e": {"Ba": 1.23, "Mg": 1.29, "Sn": -1.25}, "charges_of_unlike_sites_e": {"Sn1": -1.29, "Sn2": -1.9, "Sn3": -0.57}, "mean_basin_volumes_Å3": {"Ba": 31.6, "Mg": 11.6, "Sn": 45.9}}, "ground_state": {"method": "r²SCAN", "program": "our DFT code", "energy_above_hull_meV_per_atom": 58, "magnetic_order": "none"}, "notes_on_the_results": {"notes": ["The remaining notes are on the crystal's structure and ground state.", "The ground state's bands, in r²SCAN, touch or overlap only slightly, and that functional can close a real gap."]}, "run_times": {"this_property": ["Our DFT code, r²SCAN single point with Bader charges (6 atoms, 400 k-points): 38 s on 4 vCPUs (AMD EPYC)."]}}